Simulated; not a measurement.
{"formula": "Mn11Ta4O21", "space_group": "P-3c1", "property": "band gap", "method": {"name": "HSE06, without phonons or spin–orbit coupling, but for the values that name the coupling", "program": "dft", "known_error": "In our tests on 44 magnetic insulators of 3d metals, HSE06 missed the measured gap, mostly an edge of absorption, by 0.7 eV on average, and was usually too wide."}, "notes": ["Excitations within a partly filled d shell can absorb light far below this gap.", "That is with the moments along c, and is only an estimate, since a magnet's band edges may be other states in the two methods.", "The remaining notes are on the crystal's structure and ground state.", "r²SCAN+U can choose the wrong magnetic order, or give one to a crystal that really has none."], "structure": {"cell": {"a": 5.374, "c": 33.974}, "sites": [["Mn", "2b", 0, 0, 0], ["Mn", "4c", 0, 0, 0.088], ["Mn", "4d", "1/3", "2/3", 0.0201], ["Mn", "4d", "1/3", "2/3", 0.1348], ["Mn", "4d", "1/3", "2/3", 0.2264], ["Mn", "4d", "1/3", "2/3", 0.3427], ["Ta", "4c", 0, 0, 0.2051], ["Ta", "4d", "1/3", "2/3", 0.429], ["O", "6f", 0.2771, 0, 0.25], ["O", "12g", 0.0314, 0.3335, 0.6809], ["O", "12g", 0.0356, 0.3802, 0.3932], ["O", "12g", 0.0461, 0.351, 0.9634]], "relaxed_in": "r²SCAN+U (U = 1.7 eV on Mn)", "starting_structure": "a calculated one from the Materials Project"}, "values": {"band_gap_eV": 3.78, "gap_type": "indirect", "valence_top_at": "L", "conduction_bottom_at": "Γ", "least_direct_gap_eV": 4.02, "least_direct_gap_at": "Γ", "band_gap_with_spin_orbit_eV": 3.76, "sizes_of_the_largest_moments_within_atomic_spheres_μB": {"Mn": 4.22}}, "ground_state": {"method": "r²SCAN+U", "program": "dft", "energy_above_hull_meV_per_atom": 12, "band_gap_eV": 2.84, "band_gap_with_spin_orbit_eV": 2.82, "magnetic_order": "antiferromagnetic"}, "notes_on_the_results": {"notes": ["The gap with spin–orbit coupling is HSE06's, less the 0.02 eV that the coupling takes from the gap in r²SCAN+U on this structure."]}, "run_times": {"this_property": ["HSE06 single point with band energies (72 atoms, 9 k-points, bands at 3 k-points, spin-polarised): 2.0 min on 32 vCPUs (AMD EPYC)."]}}